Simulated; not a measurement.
{"formula": "WPd6Ag", "space_group": "P4/mmm", "property": "plasma frequency and Fermi velocity", "method": {"name": "r²SCAN", "program": "The DFT code and BoltzTraP2 26.3.1", "known_error": "In our tests on 28 metals, its plasma frequencies missed the measured ones by 13% in the median and were mostly too high, most of all in the magnets Fe and FeSn, at 1.7 and 2.6 times the measured."}, "notes": ["BoltzTraP2 interpolated the bands from 405 irreducible k-points. The sums over the Fermi surface are at 300 K, without spin–orbit coupling. The plasma frequency is Drude's, unscreened. All electrons are taken to have one mean free path λ, which isn't calculated. Correlations that make electrons heavier are left out."], "values": {"plasma_frequency_eV": 3.27, "rms_fermi_velocity_1e5_m_per_s": 4.43, "resistivity_times_mean_free_path_1e-16_ohm_m2": 23.7, "lowest_plasma_frequency_eV": 1.57, "highest_plasma_frequency_eV": 3.85, "resistivity_times_mean_free_path_along_best_axis_1e-16_ohm_m2": 17.4, "resistivity_times_mean_free_path_along_worst_axis_1e-16_ohm_m2": 85.8}, "structure": {"cell": {"a": 3.936, "c": 7.821}, "sites": [["W", "1a", 0, 0, 0], ["Pd", "1c", 0.5, 0.5, 0], ["Pd", "1d", 0.5, 0.5, 0.5], ["Pd", "4i", 0, 0.5, 0.2364], ["Ag", "1b", 0, 0, 0.5]], "relaxed_in": "r²SCAN", "starting_structure": "a calculated one from the Alexandria database"}, "ground_state": {"method": "r²SCAN", "program": "dft", "energy_above_hull_meV_per_atom": 9, "magnetic_order": "none"}, "notes_on_the_results": {"notes": ["The plasma frequency is 3.85 eV in the ab plane and 1.57 along c, with a root mean square of 3.27. On their own k-mesh, these sums have 0.32 states per eV and atom at the Fermi level.", "The resistivity times λ is 17.4 × 10⁻¹⁶ Ω m² in the ab plane and 85.8 along c, with a harmonic mean of 23.7."]}, "run_times": {"this_property": ["r²SCAN single point with band energies, 2 runs (8 atoms, 384 k-points): 20 s (bands at 72 k-points) and 27 s (bands at 168 k-points) on 4 vCPUs (AMD EPYC).", "r²SCAN single point with band energies, 3 runs (8 atoms, 384 k-points): from 10 s to 14 s (both of those: bands at 320 k-points) on 16 vCPUs (AMD EPYC), summing to 34 s.", "BoltzTraP2, band interpolation and Boltzmann transport, 3 runs (8 atoms, 7 bands): from 4 s (72 irreducible k-points) to 6 s (405 irreducible k-points) on 4 vCPUs (AMD EPYC), summing to 15 s.", "Together these used 13 vCPU-minutes."]}}